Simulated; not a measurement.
{"formula": "MnFe3", "space_group": "I4/mmm", "property": "optical response and colour of a metal", "method": {"name": "r²SCAN", "program": "dft", "known_error": "In our tests on 21 metals, its reflectance near 633 nm missed the measured one by 4 percentage points in the median, but by 19 to 28 in copper, TiN and AuAl₂, and in an earlier test by 38 in VN."}, "notes": ["The spectrum is that of independent particles, without local fields or spin–orbit coupling. The free electrons' damping isn't calculated, but taken as 0.1 eV. The transitions between bands are smeared by 0.1 eV, and their lifetimes, which would smooth peaks and dips, are left out.", "A reflectance is a flat surface's at normal incidence, and the colour is that of its mirror reflection in daylight. They and ε are means over polarisations. The film is free-standing and has that mean ε, and the sunlight is AM1.5G. The sphere is far smaller than the wavelength, and a value for a range is a mean over photon energy. The dip is the lowest clear local minimum from 390 to 750 nm, and its place is only rough.", "These are the figures of the magnetic order that is given, and can change much with that order. The plasma energy and colour can be far off if the moments are false.", "The lowest plasmon is taken as the first energy at which ε₁ rises through zero with an ε₂ under 2, or under 5 if that zero is sharp. The strongest peak of energy loss can lie far higher. Over 8 eV ε₁ often grazes zero, so the plasmon can be many eV wide, and another zero could have counted. Its energy hasn't been tested against measurement.", "The remaining notes are on the crystal's structure and ground state.", "r²SCAN puts the magnetic metals Cr, Fe and Co too low in energy beside many of their compounds, so one that has been made can seem unstable, most of all where that element is among its competing phases.", "r²SCAN can give a metal moments that are too large, or that the real one lacks, and can choose the wrong order."], "caution": "The crystal's structure or ground state is in some doubt; see the notes after the results.", "values": {"unscreened_plasma_energy_of_free_electrons_eV": 4.66, "polarisation_of_plasmon_and_onset": "none, as they are those of the mean ε", "lowest_plasmon_eV": 8.82, "interband_onset_eV": null, "reflectance_percent": {"450 nm": 45, "550 nm": 46, "633 nm": 47, "650 nm": 48}, "permittivity_at_633_nm": {"ε1": -0.31, "ε2": 13}, "dip_in_reflectance": {"wavelength_nm": 480, "reflectance_percent": 45}, "interband_ε2": {"0.5 eV": 109, "0.75 eV": 40, "1 eV": 19, "1.25 eV": 14, "1.5 eV": 13, "2 eV": 13, "3 eV": 15, "5 eV": 6.7}, "plasmonic_quality_−ε1/ε2_at_633_nm": 0.02, "colour_CIELAB": {"L*": 74, "a*": 1, "b*": 1, "C*": 1}, "sunlight_absorbed_by_an_opaque_piece_percent": 39, "daylight_through_a_10_nm_film_percent": 32, "width_of_hyperbolic_range_eV": 0.0, "absorption_of_a_small_sphere_in_water_um2_per_um3": {"400 to 700 nm": 17, "700 to 1350 nm": 7.4}, "mean_interband_ε2_from_800_to_2500_nm": 31}, "structure": {"cell": {"a": 4.118, "c": 11.878}, "sites": [["Mn", "4e", 0, 0, 0.1249], ["Fe", "4c", 0, 0.5, 0], ["Fe", "4d", 0, 0.5, 0.25], ["Fe", "4e", 0, 0, 0.3729]], "relaxed_in": "r²SCAN", "starting_structure": "a calculated one from the Alexandria database"}, "ground_state": {"method": "r²SCAN", "program": "dft", "energy_above_hull_meV_per_atom": 121, "magnetic_order": "ferromagnetic"}, "notes_on_the_results": {"notes": ["The free electrons' plasma energy is 4.66 eV (4.6 across c and 4.7 along c). The mean ε₁ first rises through zero at 1.99 eV, but with an ε₂ of 13 that is too damped to count as a plasmon. The lowest zero that is sharp, or has little loss, is the plasmon at 8.82 eV.", "Up to 8 eV, the mean ε₂ of the transitions between bands has a local peak of 16 at 3.3 eV. It is already over 1 at 0.3 eV, the lowest energy that is looked at, so no onset is given. A clear window, in which it stays under 1 just above the plasmon, is looked for only where the plasmon lies under 5 eV.", "At 633 nm, by axis, ε is −0.53 + 13i across c and 0.11 + 13i along c.", "The absorption of a small sphere of it in water has no strong, clear peak between 0.5 and 5 eV, but rises to 78 μm² per μm³ by 5 eV. The sphere's plasmon needs ε₁ near −3.5 and a small ε₂.", "From 3.26 eV to 3.37 eV, ε₁ is negative for one polarisation and positive for another, and that is the widest of several such stretches. But to count as hyperbolic it has to be larger in size than ε₂ in both, and no such range is 0.05 eV wide. Within that stretch it comes nearest at 3.34 eV, where ε is −0.74 + 15i across c and 0.85 + 17i along c.", "The remaining notes are on the crystal's structure and ground state.", "The crystal's relaxation moved far from the starting structure.", "Another structure of this formula, one from the Materials Project in space group P4/mmm, lies 42 meV per atom below the crystal."]}, "run_times": {"this_property": ["r²SCAN single point with independent-particle optics (8 atoms, 864 k-points, 149 bands, k·p interpolation between the k-points, spin-polarised): 5.5 min on 4 vCPUs (AMD EPYC)."]}}